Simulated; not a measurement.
{"formula": "Tl2PdCl6", "space_group": "Fm-3m", "property": "effective masses", "method": {"name": "r²SCAN+rVV10 without spin–orbit coupling or phonons, as the bare bands' conductivity masses, averaged over each edge's carriers at 300 K", "program": "The DFT code and BoltzTraP2 26.3.1"}, "notes": ["The distance to the next band is the least at one k-point, among the states within 0.1 eV of the edge.", "Coordinates of k are in the reciprocal axes of the conventional cell."], "caution": "Some of these results are doubtful; see the notes after them.", "structure": {"cell": {"a": 9.669}, "sites": [["Tl", "8c", 0.25, 0.25, 0.25], ["Pd", "4a", 0, 0, 0], ["Cl", "24e", 0.2403, 0, 0]], "relaxed_in": "r²SCAN+rVV10", "starting_structure": "a calculated one, made by putting other elements into a structure from the Materials Project or the Crystallography Open Database and relaxing it with the learned potential PET-OMat"}, "values": {"electron_mass_mₑ": 0.64, "electron_density_of_states_mass_mₑ": 1.3, "effective_density_of_conduction_states_at_300_K_per_cm3": 3.5e+19, "conduction_bottom_at": "X", "distance_to_the_next_conduction_band_eV": 0.87, "hole_mass_mₑ": 2.2, "hole_density_of_states_mass_mₑ": 12, "effective_density_of_valence_states_at_300_K_per_cm3": 1e+21, "valence_top_at": "near k = (1, 0.25, 0)", "distance_to_the_next_valence_band_eV": 0.0}, "ground_state": {"method": "r²SCAN+rVV10", "program": "dft", "energy_above_hull_meV_per_atom": 0, "magnetic_order": "none"}, "notes_on_the_results": {"notes": ["The valence band comes within 0.02 eV of its top at X too.", "The gap of these bands, 1.01 eV, is well under HSE06's with spin–orbit coupling, 1.71, so their edges may be other states than the real ones, or have other shapes.", "The remaining notes are on the crystal's structure and ground state.", "In our tests on compounds of Rh, Ir, Pd, Pt or Au with oxygen or a halogen, so narrow a gap in r²SCAN+rVV10 was typically 45 to 65% narrower than HSE06's, which may itself be too wide."], "on_the_method": {"known_error": "These bands' gap is far from HSE06's, which our tests don't cover, and a light band's mass can then be off by a factor of two or more."}}, "run_times": {"this_property": ["r²SCAN+rVV10 single point with band energies, 3 runs (9 atoms, 4×4×4 k-mesh): from 7 s (bands at 1 k-point) to 13 s (bands at 39 k-points) on 4 vCPUs (Intel Xeon), summing to 28 s.", "r²SCAN+rVV10 single point with band energies, 4 runs (9 atoms, 4×4×4 k-mesh): from 6 s (bands at 80 k-points) to 9 s (bands at 320 k-points) on 16 vCPUs (Intel Xeon), summing to 32 s.", "BoltzTraP2, band interpolation and Boltzmann transport (9 atoms, 4 bands, 361 irreducible k-points): 8 s on 4 vCPUs (AMD EPYC).", "Together these used 11 vCPU-minutes."]}}